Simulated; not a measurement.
{"film": "Mo5Si3", "face": "Mo₅Si₃(110)", "precursor": "MoF5", "co_reactants": ["SiH3N(CH3)2"], "about": "A calculated cycle of thermal atomic layer deposition (ALD), in growth on one face of the film itself, so it says nothing of nucleation on another material. Its values are calculated, and use a measurement only where they say so. The precursor and the process may never have been tried, and volatility wasn't calculated. * marks an adsorbed species, (g) a gas and (s) a solid. Formulas show which atoms are joined, and no multiple bonds.", "caveat": "In rev-vdW-DF2's tests of this slab with Cl, CO and an adatom, a finer k-mesh than the energies' moved an energy of adsorption by up to 0.01 eV (0.7%), a wider cell (where the site was the same) by 0.010 eV (0.5%), and more held layers by 0.11 eV (5.8%), where the percentages are of those energies' mean size.", "series": ["Thermal ALD on Mo₅Si₃(110) with SiH3N(CH3)2, in which the metal's precursor changes", "Thermal ALD on Mo₅Si₃(110) from MoF5, in which the co-reactant changes", "Thermal ALD from MoF5 and SiH3N(CH3)2, in which the film or its face changes"], "conditions": "MoF5 at 10 Pa for 2 s, then SiH3N(CH3)2 at 100 Pa for 10 s, each followed by 5 s in vacuum. Single MoF5 units are in equilibrium with larger molecules, which are taken to land as such units with no barrier.", "method": {"slab": "The slab was cut from the crystal at rev-vdW-DF2's lattice (a = 9.661, c = 4.905 Å), and is 6.8 Å thick, with its lowest 39% of atoms held and Si outermost. In rev-vdW-DF2 it had the lowest surface energy of 18 endings of 3 low-index faces that aren't polar, each in its smallest cell, at chemical potentials midway between those of the film's equilibria with its two neighbouring solids.", "dft": "Plane-wave PAW DFT in our DFT code. Each adsorbed fragment and each step was calculated alone on a slab about 11 to 14 Å wide. Learned potentials proposed poses and paths, and rev-vdW-DF2 gave the structures and the adsorbates' harmonic vibrations. r²SCAN+rVV10, optB88-vdW and RPBE are single points on those. optB88-vdW is close kin to rev-vdW-DF2, so their agreement shows little. RPBE has no dispersion, and can leave a molecule unbound on those structures, which acts as a false barrier to its landing, so its kinetics means little for bulky precursors.", "network": "The steps were listed by rule: the loss of each ligand, the scissions of small fragments, chosen transfers of H and of ligands, and the ways to volatile products. A step outside that list may be faster. A metal complex or silane that any of our cycles doses is taken only in the pose in which it lands, even where a step makes it on the face. Some have a form that is lower by 0.2 to about 2 eV, so such a step can be far too slow. A larger ligand breaks down only by the one or two routes that a rough search with the learned potential PET-MAD found easiest, and takes H in one order. That choice matters: for one Ru precursor, adding other cycles' carbon fragments cut the growth 7 to 600 times, and the precursor's own deposition thousands of times.", "rates": "Harmonic transition-state theory, on the adsorbates' own modes less a saddle's lowest, with those under 50 cm⁻¹ raised to that, and ideal gases with their full entropy. There's no tunnelling, and equivalent paths count once. Diffusion and a molecule's landing in its adsorbed state are assumed to have no barrier. An atom joins or leaves a solid, with no barrier, as a bare adatom. On a flat face a lone one usually lies well above the solid, so the last ligand may leave more easily at a real step or island. A metal atom can also do so with one of the face's O, as at a kink, and in a further run with one halogen. Either can give etching, which may or may not be real. Where DFT's layers of a compound film's own elements, or of Al or Zn, gather into islands, atoms also pass straight between those and the solids, which can speed etching as well as growth, though a step's values are a lone adatom's. Other atoms first have to leave theirs.", "simulation": "Our own mean-field rate equations, with 15 sites a nm² and nothing fitted to measurements, ran from the clean face for up to 100 cycles. Residues can go on building up for thousands, so even a growth that isn't marked as still changing may later fall, or stop. By-products never return, one with a metal, Si or B but no C or H leaves no faster than its vapour pressure in that functional allows (where it isn't also a reactant, and the calculated solids and 100 Pa of O2 can make it up; RPBE's is often many powers of ten above the others', and can give false etching), and the face keeps its structure. In a cycle, residues stay on top and block the face, and a solid that their chemical potentials favour is only noted. The precursor was also run by itself, on the steps that all its cycles on this face share, and once more with its metal's carbides, nitrides, oxides and phosphides free to grow and one atomic layer of the film within reach. Any carbon of its own can also become graphite, with no barrier, in a third such run, and in no other. In those three its own O, and its N except on a nitride, are crowded as its other fragments are. No other solid has a surface of its own, so the model can miss the growth of an oxide that ends a real window. The cycles ended sooner only where they repeated exactly, or were very slow to integrate. Any others are marked as still changing if their deposit varied by over 5% plus 0.005 atoms a nm² in the last 30, unless they swing. A swing's mean can depend on the time steps. The metal and each calculated compound of the film's two elements can grow, with no barrier to nucleation or to mixing, though a bare metal atom reaches a compound only through its pure solid, and one atomic layer of the earlier film can react in each cycle, or in the whole of a reactant's run by itself. Many windows rest on that depth. Si or B that nothing takes up stays adsorbed, so its dose limits itself by assumption. Bare foreign adatoms that are under 1e-20 a site name no solid, unless the face also holds islands of them, or bare carbon chains.", "crowding": "A fragment's binding weakens as in DFT's layers of it, or of one with the same two or more atoms other than H, and steeply beyond the densest, which a small cell can make too sharp for a large ligand. Any other, and NH3, is raised by the layer's spreading pressure times its van der Waals footprint, and if it's volatile by at most its binding. Any attraction in DFT's layers is left out, unless single atoms gather into islands. A gas with a calculated vapour pressure counts as volatile above 1e-4 Pa, a sharp switch that can itself start or stop the growth. Only this cycle's own layers lend their curves, so another cycle on this face may crowd the same fragment differently. A molecule that may lie on top of the layer takes almost no room, so one that evaporates slowly can pile up past a layer. A metal complex's saddle is raised as its reactants are, and any other by the mean of its two sides. There are no hydrogen bonds between unlike species, so NH3 and H2O are hindered too much. In 5678 of our rev-vdW-DF2 calculations of a fragment or a saddle in a layer of another, made after this rule was chosen, the mean rise was 0.52 eV, and 0.80 eV by this rule, whose mean error was 0.50 eV (77% of the rises' mean size). 40% of those layers were of O, CO, Cl or F, and 75% on pure metals. A full layer can jam, since a step's products need their whole size in it, which can give a false lack of growth. Growth can be very sensitive to those sizes: making one residue 7% smaller cut one cycle's a hundredfold, and giving fragments that differ only in H their own sizes, in place of one, moved some onsets by over 200 K, in several functionals alike. The model also assumes that H crowds only H, that bare metal atoms crowd only each other, that a co-reactant's own O, N, halogen, Si, B, Al or Zn species crowd only each other (but for O beside a halide or oxide precursor), and that all the rest crowd each other. In DFT's layers those groups do crowd each other. The assumption stands in for a real layer's defects and for reactions on top of it, so the groups' amounts can add up to more than a real face holds. One further run has a single group. Where a layer was calculated in two cells, and its lone fragment binds more strongly in the wider one than in the narrower, that gain is left out, as is any smaller repulsion."}, "checks_against_measurements": ["This model missed our pass mark against published processes (70% of each outcome right, and temperatures within 50 K, better than guessing their median and 75% in order). So did an earlier version, whose cases guided its changes. It ran at its own doses, on flat faces, and is fitted to no case, but wasn't built blind to any. Growth counted, self-limited or not, at any temperature that the paper tried, unless one foreign solid stayed favoured. The figures are rev-vdW-DF2's. Its new cases are too few for a pass. Of 6 processes that grew the metal, it grew it in 3, but all of those are just old cases with one more dose. In 6 that grew an oxide or a nitride, it grew no metal, but nothing else either. For 7 precursors, its temperatures of decomposition were a mean 219 K from the published ones (42% of the absolute temperature; +162 K with its sign), or 120 K (23%; +40 K) if their carbon can become graphite, against 85 K for guessing their median. Many of the published ones are only upper bounds, and one is disputed. On the old cases, which are no test of the changes, it grew the metal in 19 of the 24 that did (RPBE in 4, and rev-vdW-DF2 in 2 if every adsorbate crowds every other), and wrongly in 3 of the 11 that didn't. It was off by 78 K (16%; +58 K) in 18 lowest reported temperatures of growth, against 47 K for guessing, and by 267 K (50%; +255 K) in 8 of decomposition, or 126 K (24%; +37 K) with graphite, against 86 K. Temperatures outside 50 to 650 °C count as those ends, and without graphite 9 of the 15 precursors didn't decompose below 650 °C. Most of the processes that grew the metal burn the ligands of Ru, Rh or Ir, and none confirms the model's growth from a chloride, or of a silicide or an aluminide.", "The model also missed our pass mark on published processes for Co, Cu, Ni, Pt, W and four nitrides, with no silicide or aluminide among them. They were listed beforehand, but the model was then changed after runs on closely related cycles, and a few weren't calculated. In rev-vdW-DF2 it grew the metal in 13 of 15 that did (7 if every adsorbate crowds every other, and 4 in RPBE), though two of those were only a Cu precursor's own decomposition. The count stayed at 13 until more of nitrogen's steps were added, which made it 14, but that came after these results had been seen, so the gain is no test. It grew the metal in just 2 of 12 more that had been set aside as poorer tests. It grew a conducting nitride in 2 of 10 that did, and only from 450 °C. Of 28 that gave an oxide, another nitride or nothing, it wrongly grew the conductor in 11 (4 with that crowding), and nothing in 14. With O₂ or O₃ as the only co-reactant, all 12 processes of Co, Cu, Ni and W really gave oxides, but it gave the metal in 7. It was off by a mean 122 K (23% of the absolute temperature; +89 K with its sign) in 11 lowest reported temperatures of growth, most of all on the nitrides, against 79 K for guessing their median. In 11 temperatures of decomposition, many only bounds and none on Cu or Ni, it was off by 264 K (51%; +264 K), or 135 K (26%; +84 K) with graphite, against 66 K. Those figures count as 650 °C the 2 that didn't grow below that, and the 7 that didn't decompose (1 with graphite).", "Against the tabulated enthalpies of 26 whole reactions of 12 precursors (halides, carbonyls and RuO₄), for each molecule of precursor, the mean absolute error was 1.57 eV (47% of the mean size) in rev-vdW-DF2, 1.59 (47%) in r²SCAN+rVV10, 1.94 (57%) in optB88-vdW and 1.76 (52%) in RPBE. Every one was too far uphill in every method, so the methods' spread doesn't show this error. VASP repeated three of them in all but RPBE, and was a further 0.05 to 0.36 eV uphill (2% to 13% of the error). In rev-vdW-DF2, 93 differences between them of over 0.3 eV (5.1 on average) were 15% off, and 95% had the right sign. So rev-vdW-DF2 missed our pass mark (0.5 eV and 15%). For 3 that burn two precursors' ligands, the mean absolute error was 5.53 eV (8.9% of the mean size) in rev-vdW-DF2, 4.46 (7.1%) in r²SCAN+rVV10, 5.67 (9.1%) in optB88-vdW and 4.88 (7.8%) in RPBE. So rev-vdW-DF2 missed our pass mark (the same).", "Against 15 barriers of small molecules on Ru, Rh, Ir and NiAl, derived from measurements (three are those of functionals that match molecular beams, one of them RPBE), the mean absolute error was 0.41 eV (46% of the mean size) in rev-vdW-DF2, 0.50 (55%) in r²SCAN+rVV10, 0.35 (39%) in optB88-vdW and 0.16 (18%) in RPBE. On average rev-vdW-DF2 put the 7 from the gas 0.56 eV (77%) too low, the 5 splittings on the surface 0.29 eV (31%) too low and the 3 recombinations 0.28 eV (22%) too high. In rev-vdW-DF2, 29 differences between them of over 0.2 eV (0.87 on average) were 58% off, and 86% had the right sign. So rev-vdW-DF2 missed our pass mark (0.2 eV and 25%, with differences under 50% off and 85% right in sign). RPBE met it. Trends between faces are barely tested. No measured case had a halogen, a precursor or a large ligand, or was on Mo or a silicide.", "Against 9 binding energies of H, O and small molecules on Ru, Rh and Ir, derived from measurements, the mean absolute error was 0.33 eV (29% of the mean size) in rev-vdW-DF2, 0.49 (43%) in r²SCAN+rVV10, 0.33 (29%) in optB88-vdW and 0.29 (25%) in RPBE. In rev-vdW-DF2, all of them were too strong. RPBE's error is mostly that of NH₃ and two alkanes, which it binds too weakly or not at all. In rev-vdW-DF2, 7 differences between them of over 0.2 eV (0.61 on average) were 25% off, and 100% had the right sign. So rev-vdW-DF2 missed our pass mark (0.2 eV and 25%, with differences under 50% off and 85% right in sign). Trends between faces are barely tested. No measured case had a halogen, a precursor or a large ligand, or was on Mo or a compound."], "this_network": {"fragments": 73, "steps": {"with a saddle": 111, "with no saddle on their lowest proposed path": 2, "with an estimated top": 2, "dropped, since a fragment of theirs falls apart by itself": 1}, "layers": 17}, "how_steps_are_given": "Each functional's list is the reaction energy and the barrier (electronic, in eV), and log10 of the rate constant per second at 200, 300 and 400 °C. All are for the bare face, and count from reactants that lie apart, so crowding changes them. A rate is the constant times each reactant's coverage, and a landing's is for one site at its dose's pressure. The bonds and the prefactor are rev-vdW-DF2's, and the prefactor goes with the electronic barrier at 300 °C. The lists of fastest steps rank only scissions, chosen transfers and desorption, and not additions or most other reverse steps, which may be faster.", "cycle": {"simulation": "rev-vdW-DF2's at 350 °C", "outcome": "self-limited growth, off the film's composition, with solid C favoured; a dose converts or removes nearly all of the main solid within reach, so the amounts may depend on that assumed depth", "its last cycle's balance for each Mo atom, to two figures, without traces but with side reactions, which an endless supply of gas can make huge": "28 MoF5(g) + 12 SiH3N(CH3)2(g) → MoSi2(s) + 0.48 MoF6(g) + 26 MoF4(g) + 0.31 SiF3N(CH3)2(g) + 5.6 SiF4(g) + 0.085 SiHF3(g) + 7.9 CH3NCH2(g) + 0.45 SiH2F2(g) + 3 SiF2(g) + 1.6 C2H2(g) + 3.3 HCN(g) + 27 H2(g)", "route": "One closed route along that cycle's net flows, for one unit of MoSi2. Others run beside it, so its net reaction needn't be the balance.", "net": {"reaction": "MoF5(g) + 13/4 SiH3N(CH3)2(g) → MoSi2(s) + 5/4 SiF4(g) + 13/4 CH3NCH2(g) + 13/2 H2(g)", "electronic energy, and free energy at 200, 300 and 400 °C with each gas at 1 bar, in eV": {"rev-vdW-DF2": [-2.8, -7.07, -7.8, -8.55], "r²SCAN+rVV10": [-2.59, -6.86, -7.6, -8.34], "optB88-vdW": [-2.26, -6.53, -7.26, -8.01], "RPBE": [-2.66, -6.92, -7.66, -8.41]}, "agreement": "The functionals agree on the sign at 300 °C, where they differ by up to 0.54 eV, or 7% of its mean size.", "by_other_methods": {"about": "Enthalpy at 298 K, partly from measurement. The gases and the solid's free atoms are in each method, in Gaussians, with rev-vdW-DF2's vibrations. The atoms condense by their elements' measured enthalpies of sublimation (CRC Handbook, 2000), and a compound forms from its elements in rev-vdW-DF2. It has no spin–orbit coupling, whose lowering of a heavy atom would put deposition further downhill. No rate or simulation uses it. Against the tabulated enthalpies of 12 reductions of gaseous halides and oxides by H₂, the mean absolute error was 0.46 eV (20% of the mean size) in ωB97M-V, 0.55 (23%) in ωB97M(2) and 0.35 (15%) in CCSD(T). So ωB97M-V missed our pass mark (0.5 eV and 15%). On the 26 reactions by which the slabs' methods were checked, the mean absolute error was 0.72 eV (21% of the mean size) in ωB97M-V, 0.85 (25%) in ωB97M(2) and 0.32 (9.4%) in CCSD(T). On the 3 that burn ligands, the mean absolute error was 1.68 eV (2.7% of the mean size) in ωB97M-V, 1.68 (2.7%) in ωB97M(2) and 0.32 (2.1%) in CCSD(T) (on the 1 that gave a value). No scored case had Rh or Ir.", "enthalpy_at_25_°C_eV": {"CCSD(T)": -5.51, "ωB97M-V": -4.43, "ωB97M(2)": -4.29}}}, "doses": [{"dose": "MoF5", "sum": "MoF5(g) + 5/4 Si* → Mo(s) + 5/4 SiF4(g)", "steps": [{"step": "MoF5(g) → MoF5*", "rev-vdW-DF2": [-2.6, 0.0, 3.8, 3.7, 3.7], "r²SCAN+rVV10": [-2.86, 0.0, 3.6, 3.7, 3.7], "optB88-vdW": [-2.7, 0.0, 3.8, 3.7, 3.7], "RPBE": [-1.17, 0.0, 3.8, 3.7, 3.7]}, {"step": "MoF5* → MoF4* + F*", "rev-vdW-DF2": [-0.16, 0.04, 12.3, 12.4, 12.4], "r²SCAN+rVV10": [-0.06, 0.06, 12.1, 12.2, 12.3], "optB88-vdW": [-0.16, 0.04, 12.3, 12.4, 12.4], "RPBE": [-0.35, 0.0, 12.8, 12.8, 12.8], "bonds_at_the_saddle": "Mo–F 2.65 Å", "log10_prefactor": 12.7}, {"step": "MoF4* → MoF3* + F*", "note": "In DFT further bonds parted beyond its top.", "rev-vdW-DF2": [-0.81, 0.2, 10.4, 10.7, 11.0], "r²SCAN+rVV10": [-0.93, 0.06, 11.9, 12.0, 12.0], "optB88-vdW": [-0.73, 0.26, 9.8, 10.2, 10.6], "RPBE": [-0.84, 0.2, 10.4, 10.7, 11.0], "bonds_at_the_saddle": "Mo–F 2.32 Å", "log10_prefactor": 12.5}, {"step": "MoF3* → MoF2* + F*", "rev-vdW-DF2": [-0.34, 0.21, 10.9, 11.3, 11.6], "r²SCAN+rVV10": [-0.32, 0.19, 11.1, 11.4, 11.7], "optB88-vdW": [-0.32, 0.19, 11.1, 11.4, 11.7], "RPBE": [-0.53, 0.17, 11.3, 11.6, 11.8], "bonds_at_the_saddle": "Mo–F 2.38 Å", "log10_prefactor": 13.1}, {"step": "MoF2* → MoF* + F*", "note": "Its lowest proposed path had no saddle. Any further barrier is the height of a pose on that path over the lowest one.", "rev-vdW-DF2": [-0.46, 0.04, 12.3, 12.4, 12.4], "r²SCAN+rVV10": [-0.46, 0.03, 12.3, 12.4, 12.4], "optB88-vdW": [-0.43, 0.05, 12.2, 12.3, 12.3], "RPBE": [-0.61, 0.03, 12.4, 12.4, 12.5], "log10_prefactor": 12.7}, {"step": "MoF* → Mo* + F*", "rev-vdW-DF2": [0.84, 1.42, -2.7, -0.1, 1.8], "r²SCAN+rVV10": [0.84, 1.46, -3.2, -0.4, 1.5], "optB88-vdW": [0.85, 1.41, -2.6, 0.0, 1.8], "RPBE": [0.9, 1.64, -5.0, -2.0, 0.1], "bonds_at_the_saddle": "Mo–F 4.12 Å", "log10_prefactor": 12.4}, {"step": "Si* + F* → SiF*", "times": "5/4", "rev-vdW-DF2": [-0.5, 0.59, 6.4, 7.5, 8.2], "r²SCAN+rVV10": [-0.5, 0.8, 4.2, 5.7, 6.7], "optB88-vdW": [-0.55, 0.52, 7.2, 8.1, 8.8], "RPBE": [-0.45, 0.83, 3.8, 5.4, 6.5], "bonds_at_the_saddle": "F–Si 2.04 Å", "log10_prefactor": 12.7}, {"step": "SiF* + F* → SiF2*", "times": "5/4", "rev-vdW-DF2": [-0.5, 0.43, 7.5, 8.3, 8.9], "r²SCAN+rVV10": [-0.52, 0.51, 6.7, 7.7, 8.3], "optB88-vdW": [-0.54, 0.41, 7.7, 8.5, 9.0], "RPBE": [-0.5, 0.54, 6.4, 7.4, 8.1], "bonds_at_the_saddle": "Si–F 2.67 Å", "log10_prefactor": 12.1}, {"step": "SiF2* + F* → SiF3*", "times": "5/4", "rev-vdW-DF2": [-0.21, 0.36, 8.6, 9.3, 9.8], "r²SCAN+rVV10": [-0.3, 0.35, 8.7, 9.4, 9.8], "optB88-vdW": [-0.24, 0.38, 8.5, 9.2, 9.6], "RPBE": [-0.12, 0.39, 8.3, 9.0, 9.5], "bonds_at_the_saddle": "F–Si 2.16 Å", "log10_prefactor": 12.5}, {"step": "SiF3* + F* → SiF4*", "times": "5/4", "rev-vdW-DF2": [0.46, 1.28, -1.2, 1.2, 2.9], "r²SCAN+rVV10": [0.44, 1.29, -1.2, 1.2, 2.9], "optB88-vdW": [0.44, 1.28, -1.1, 1.3, 3.0], "RPBE": [0.09, 1.17, 0.1, 2.3, 3.8], "bonds_at_the_saddle": "Si–F 1.73 Å", "log10_prefactor": 12.5}, {"step": "SiF4* → SiF4(g)", "times": "5/4", "rev-vdW-DF2": [0.22, 0.22, 12.9, 13.1, 13.1], "r²SCAN+rVV10": [0.28, 0.28, 12.4, 12.7, 12.9], "optB88-vdW": [0.3, 0.3, 12.1, 12.4, 12.7], "RPBE": [-0.09, 0.0, 13.0, 13.1, 13.1], "log10_prefactor": 15.0}, {"step": "Mo* → Mo(s)", "reaction_energy_eV": {"rev-vdW-DF2": -1.62, "r²SCAN+rVV10": -1.6, "optB88-vdW": -1.6, "RPBE": -1.41}}]}, {"dose": "SiH3N(CH3)2", "sum": "Mo(s) + 13/4 SiH3N(CH3)2(g) → MoSi2(s) + 13/4 CH3NCH2(g) + 13/2 H2(g) + 5/4 Si*", "steps": [{"step": "SiH3N(CH3)2(g) → SiH3N(CH3)2*", "times": "13/4", "rev-vdW-DF2": [-1.5, 0.0, 5.0, 4.9, 4.9], "r²SCAN+rVV10": [-1.64, 0.0, 5.0, 4.9, 4.9], "optB88-vdW": [-1.41, 0.0, 5.0, 4.9, 4.9], "RPBE": [-0.54, 0.0, 5.0, 4.9, 4.4]}, {"step": "SiH3N(CH3)2* → SiH2N(CH3)2* + H*", "times": "13/4", "note": "Its lowest proposed path had no saddle. Any further barrier is the height of a pose on that path over the lowest one.", "rev-vdW-DF2": [-0.7, 0.0, 13.0, 13.1, 13.1], "r²SCAN+rVV10": [-0.7, 0.0, 13.0, 13.0, 13.1], "optB88-vdW": [-0.73, 0.0, 13.0, 13.1, 13.1], "RPBE": [-0.73, 0.0, 13.0, 13.1, 13.1], "log10_prefactor": 13.1}, {"step": "SiH2N(CH3)2* → SiHN(CH3)2* + H*", "times": "13/4", "rev-vdW-DF2": [-0.18, 0.71, 6.0, 7.3, 8.2], "r²SCAN+rVV10": [-0.24, 0.68, 6.4, 7.5, 8.4], "optB88-vdW": [-0.11, 0.74, 5.7, 7.0, 7.9], "RPBE": [-0.15, 0.7, 6.2, 7.4, 8.3], "bonds_at_the_saddle": "Si–H 1.87 Å", "log10_prefactor": 13.5}, {"step": "SiHN(CH3)2* → SiN(CH3)2* + H*", "times": "13/4", "rev-vdW-DF2": [-0.37, 0.49, 8.3, 9.2, 9.8], "r²SCAN+rVV10": [-0.38, 0.51, 8.0, 8.9, 9.6], "optB88-vdW": [-0.38, 0.47, 8.5, 9.3, 9.9], "RPBE": [-0.4, 0.48, 8.4, 9.2, 9.8], "bonds_at_the_saddle": "Si–H 2.96 Å", "log10_prefactor": 13.4}, {"step": "SiN(CH3)2* → N(CH3)2* + Si*", "times": "13/4", "rev-vdW-DF2": [0.06, 1.08, 0.4, 2.3, 3.7], "r²SCAN+rVV10": [0.1, 1.19, -0.8, 1.4, 2.9], "optB88-vdW": [0.12, 1.08, 0.4, 2.3, 3.7], "RPBE": [0.41, 1.5, -4.1, -1.3, 0.6], "bonds_at_the_saddle": "N–Si 2.24 Å", "log10_prefactor": 11.9}, {"step": "N(CH3)2* → CH3NCH2* + H*", "times": "13/4", "rev-vdW-DF2": [-0.28, 1.46, -1.0, 1.5, 3.2], "r²SCAN+rVV10": [-0.34, 1.46, -1.1, 1.4, 3.2], "optB88-vdW": [-0.23, 1.58, -2.3, 0.4, 2.3], "RPBE": [-0.11, 1.4, -0.4, 2.0, 3.7], "bonds_at_the_saddle": "C–H 1.42 Å", "log10_prefactor": 14.3}, {"step": "CH3NCH2* → CH3NCH2(g)", "times": "13/4", "rev-vdW-DF2": [2.3, 2.3, -5.1, -1.0, 1.9], "r²SCAN+rVV10": [2.45, 2.45, -6.7, -2.4, 0.7], "optB88-vdW": [2.28, 2.28, -4.9, -0.9, 2.0], "RPBE": [1.19, 1.19, 6.8, 8.8, 10.2], "log10_prefactor": 19.2}, {"step": "3 Mo(s) + Si* → Mo3Si(s)", "times": "1/3", "reaction_energy_eV": {"rev-vdW-DF2": -1.43, "r²SCAN+rVV10": -1.61, "optB88-vdW": -1.33, "RPBE": -1.43}}, {"step": "5/4 Mo3Si(s) + Si* → 3/4 Mo5Si3(s)", "times": "4/15", "reaction_energy_eV": {"rev-vdW-DF2": -0.93, "r²SCAN+rVV10": -1.01, "optB88-vdW": -0.9, "RPBE": -0.94}}, {"step": "1/7 Mo5Si3(s) + Si* → 5/7 MoSi2(s)", "times": "7/5", "reaction_energy_eV": {"rev-vdW-DF2": -0.76, "r²SCAN+rVV10": -0.83, "optB88-vdW": -0.7, "RPBE": -0.74}}, {"step": "2 H* → H2*", "times": "13/2", "note": "Its top is the highest of several saddles.", "rev-vdW-DF2": [1.01, 1.18, 2.1, 4.3, 6.0], "r²SCAN+rVV10": [1.17, 1.29, 0.9, 3.4, 5.2], "optB88-vdW": [0.96, 1.14, 2.5, 4.7, 6.3], "RPBE": [0.86, 1.11, 2.8, 5.0, 6.5], "bonds_at_the_saddle": "H–H 0.76 Å", "log10_prefactor": 14.8}, {"step": "H2* → H2(g)", "times": "13/2", "rev-vdW-DF2": [0.06, 0.06, 11.4, 11.4, 11.3], "r²SCAN+rVV10": [0.05, 0.05, 11.5, 11.4, 11.4], "optB88-vdW": [0.07, 0.07, 11.3, 11.2, 11.2], "RPBE": [-0.01, 0.0, 12.2, 12.0, 11.8], "log10_prefactor": 11.9}]}]}, "competing_reactions": {"fastest_steps_of_each_reactant_and_ligand": {"MoF5*": [{"step": "MoF5* → MoF4* + F*", "values": "as above"}, {"step": "MoF5* + Si* → MoF4* + SiF*", "rev-vdW-DF2": [-0.66, 0.2, 2.6, 4.2], "r²SCAN+rVV10": [-0.56, 1.54, -2.7, 0.2, 2.2], "optB88-vdW": [-0.71, 1.2, 1.0, 3.2, 4.8], "RPBE": [-0.8, 1.17, 1.3, 3.4, 5.0], "bonds_at_the_saddle": "Mo–F 2.08 Å, F–Si 2.16 Å", "log10_prefactor": 13.8}, {"step": "MoF5* + SiH3* → MoF4* + SiH3F*", "rev-vdW-DF2": [-0.04, 1.74, -4.5, -1.3, 0.9], "r²SCAN+rVV10": [0.01, 1.83, -5.5, -2.1, 0.2], "optB88-vdW": [0.02, 1.82, -5.4, -2.1, 0.2], "RPBE": [-0.22, 1.58, -2.8, 0.0, 2.1], "bonds_at_the_saddle": "Mo–F 2.84 Å, F–Si 2.97 Å", "log10_prefactor": 13.9}, {"step": "MoF5* → MoF5(g)", "rev-vdW-DF2": [2.6, 2.6, -7.8, -3.1, 0.1], "r²SCAN+rVV10": [2.86, 2.86, -10.6, -5.4, -1.9], "optB88-vdW": [2.7, 2.7, -8.9, -4.0, -0.7], "RPBE": [1.17, 1.17, 7.4, 9.4, 10.8], "log10_prefactor": 19.7}], "SiH3N(CH3)2*": [{"step": "SiH3N(CH3)2* → SiH2N(CH3)2* + H*", "values": "as above"}, {"step": "SiH3N(CH3)2* → N(CH3)2* + SiH3*", "note": "In DFT further bonds parted beyond its top.", "rev-vdW-DF2": [-0.88, 0.52, 6.0, 7.0, 7.7], "r²SCAN+rVV10": [-0.83, 0.58, 5.3, 6.4, 7.2], "optB88-vdW": [-0.94, 0.49, 6.3, 7.2, 7.9], "RPBE": [-0.58, 0.64, 4.7, 5.9, 6.7], "bonds_at_the_saddle": "N–Si 2.43 Å", "log10_prefactor": 11.5}, {"step": "SiH3N(CH3)2* → SiH3N(CH3)2(g)", "rev-vdW-DF2": [1.5, 1.5, 1.9, 4.6, 6.5], "r²SCAN+rVV10": [1.64, 1.64, 0.4, 3.3, 5.4], "optB88-vdW": [1.41, 1.41, 2.9, 5.4, 7.1], "RPBE": [0.54, 0.54, 12.2, 13.0, 13.1], "log10_prefactor": 17.8}]}, "the_precursor_alone": {"about": "One dose and purge of the precursor on the clean face at 400 °C, in rev-vdW-DF2's simulation.", "gases_given_off_less_taken_up_per_nm2": {"MoF5(g)": -39, "MoF4(g)": 36, "SiF4(g)": 5.6, "MoF6(g)": 2.5}, "left_on_each_nm2": {"F*": 14}, "one_of_its_routes": "MoF5(g) → MoF4(g) + F*", "steps": [{"step": "MoF5(g) → MoF5*", "values": "as above"}, {"step": "MoF5* → MoF4* + F*", "values": "as above"}, {"step": "MoF4* → MoF4(g)", "rev-vdW-DF2": [2.6, 2.6, -7.7, -3.0, 0.2], "r²SCAN+rVV10": [2.52, 2.52, -6.9, -2.4, 0.7], "optB88-vdW": [2.64, 2.64, -8.1, -3.4, -0.1], "RPBE": [1.23, 1.23, 6.9, 9.0, 10.4], "log10_prefactor": 19.8}]}, "by_thermodynamics": {"about": "Each reactant's most favourable overall reaction by itself or with the film, whatever its rate, among the calculated solids and this network's gases, by rev-vdW-DF2's free energy at 300 °C.", "MoF5": {"reaction": "19/16 Mo5Si3(s) + MoF5(g) → 37/16 Mo3Si(s) + 5/4 SiF4(g)", "electronic energy, and free energy at 200, 300 and 400 °C with each gas at 1 bar, in eV": {"rev-vdW-DF2": [-4.81, -4.66, -4.64, -4.61], "r²SCAN+rVV10": [-5.09, -4.94, -4.91, -4.89], "optB88-vdW": [-4.86, -4.71, -4.69, -4.66], "RPBE": [-4.34, -4.19, -4.16, -4.13]}, "agreement": "The functionals agree on the sign at 300 °C, where they differ by up to 0.75 eV, or 16% of its mean size."}, "SiH3N(CH3)2": {"reaction": "0.6071 Mo5Si3(s) + SiH3N(CH3)2(g) → 1.036 MoSi2(s) + 1/4 Si3N4(s) + 2 MoC(s) + 9/2 H2(g)", "electronic energy, and free energy at 200, 300 and 400 °C with each gas at 1 bar, in eV": {"rev-vdW-DF2": [-1.51, -3.78, -4.09, -4.43], "r²SCAN+rVV10": [-1.34, -3.61, -3.93, -4.26], "optB88-vdW": [-1.42, -3.69, -4.01, -4.34], "RPBE": [-0.29, -2.55, -2.87, -3.2]}, "agreement": "The functionals agree on the sign at 300 °C, where they differ by up to 1.22 eV, or 33% of its mean size."}}, "decomposition_in_the_gas": {"method": "Single points in Gaussian bases in our DFT code, on PBE0-D3(BJ) structures, for the single steps that a search with the learned potential OrbMol-v2 found likeliest. Saddles have transition-state theory's rates, and bonds that break without one a ceiling, from rejoining at every collision. The rates are for 10 Pa of the vapour in 100 Pa of N2, and are forward ones alone, so less is lost where the products rejoin. Surfaces, chains and routes of several steps aren't counted, and can be far faster. Against 5 measured rates of silanes' and aluminium alkyls' eliminations at high pressure, the rates were off by a mean factor of 18.1 in ωB97M-V, 19.8 in PBE0-D3(BJ) and 86.0 in r²SCAN-D4. As free-energy barriers, in ωB97M-V, 8 differences between them of over 0.2 eV (0.68 on average) were 29% off, and 100% had the right sign. So ωB97M-V missed our pass mark (tenfold, with differences under 50% off and 85% right in sign). No transition metal's rate was checked, nor the slowing at low pressure. These rates aren't in the simulation.", "MoF5": {"fastest_at_400_°C": "MoF5 → MoF4 + F", "log10 of a ceiling on the calculated channels' forward rate per second at 200, 300 and 400 °C": {"ωB97M-V": [-25.5, -18.1, -12.9], "PBE0-D3(BJ)": [-25.1, -17.8, -12.7], "r²SCAN-D4": [-29.7, -21.5, -15.8], "ωB97M(2)": [-26.7, -18.9, -13.6], "CCSD(T)": [-25.3, -17.9, -12.8]}, "notes_on_the_results": {"doubts": ["The splitting of Mo2F10 or Mo3F15 isn't counted as decomposition. In ωB97M-V, 0.483% of the formula units in 10 Pa are single MoF5 at 100 °C, and 100% at 400 °C. The total lacks their reactions with each other, and the oligomers' own channels."]}}, "SiH3N(CH3)2": {"fastest_at_400_°C": "SiH3N(CH3)2 → SiHN(CH3)2 + H2", "log10 of the calculated channels' forward rate per second at 200, 300 and 400 °C": {"ωB97M-V": [-14.8, -9.8, -6.3], "PBE0-D3(BJ)": [-13.4, -8.7, -5.3], "r²SCAN-D4": [-12.9, -8.3, -4.9], "ωB97M(2)": [-15.8, -10.6, -7.0], "CCSD(T)": [-15.0, -10.0, -6.5]}}}}, "simulated_growth": {"about": "Simulated every 25 °C. Growth is the metal's atoms a nm² in the last cycle, and counts from 0.15. It's unlimited, as in chemical vapour deposition, if it's over 30 or if a dose of the precursor by itself still deposits over a quarter as much after 200 to 1,900 s of it, on the shared steps, which lack any traps or routes that this cycle's add. That deposit may then still be changing, by tenfold or more. What one reactant deposits otherwise is named at about that share, and etching is a net loss of the metal. Such rates assume an endless supply of gas. Self-limited growth needn't be saturated, since the cycle may clear the residues that stop a reactant by itself. A window is where growth is self-limited, the metal's share of the deposit is within 9 at.% of the film's, the precursor doesn't go on depositing with its residues, and no foreign solid is named. One is named only if it's favoured at the end of every dose (in unlimited growth, of the precursor's), among the elements and the incomplete set of compounds, nearly all binary, that were calculated. The face also has to hold over one atom a nm² of each of its foreign elements, even if only in whole ligands, so a solid may be favoured within a window too. Of several, the one that gains most for each of its atoms is named, though another may be more stable. All four functionals put every checked deposition from a halide, a carbonyl or RuO4 too far uphill, by about half of its enthalpy's mean size, so a lack of growth, or etching, may be false even where they agree.", "doubt": "Any metal from the precursor by itself grows at this compound face's rates, though it would soon cover the face, so such growth may be false. MoF4 leaves as fast as its vapour pressure in the model allows at 100 to 150 °C in rev-vdW-DF2; 200 to 275 °C in r²SCAN+rVV10; 150 to 225 °C in optB88-vdW. That rate is an upper bound, and the pressure can be several powers of ten off, so any etching, onset or end of growth there is unsure. In rev-vdW-DF2 at 325 to 400 °C a dose converts or removes nearly all of the main solid in the one layer within reach, so with a deeper reach it might go on. Near or below the simulated amounts of F*, DFT's layers rebuild the face or react, so their saturation is unsure, and a real face may go on reacting.", "rev-vdW-DF2": {"°C": [100, 150, 200, 250, 300, 350, 400], "Mo in a cycle": [0, 0, 0.014, 0.03, 0.12], "Si in a cycle": [0, 0.025, 0.028, 0.059, 0.23, 6.8, 10], "Mo from the precursor alone": [0, 0, 0, 0, 0, 0, 0], "at_200_°C_where_the_cycles_give_no_growth": {"left_on_each_nm2": {"CH2NC*": 8.4, "SiN(CH3)2*": 3.9, "MoF*": 0.31, "Si*": 0.17}, "most_limiting_step": "MoF* → Mo* + F*, in the dose and purge of SiH3N(CH3)2. Its barrier on the bare face is 1.42 eV. Made ten times faster both ways, it raises the growth a few cycles later from 0.014 to 0.086, the most of 23 tried that pile up no residue. Over the last 20 of 200 more cycles the mean growth is 0.022 with that haste, and 0.013 without. It makes a bare adatom, which real growth may not need."}}, "r²SCAN+rVV10": {"°C": [100, 150, 200, 250, 300, 350, 400], "Mo in a cycle": [0, 0, 0.061, 0.05, 0.29, 1.5, 1.8], "Si in a cycle": [0, 0.009, 0.16, 0.099, 0.57, 3.1, 3.7], "Mo from the precursor alone": [0, 0, 0.025, 0.64, 0, 0, 0], "still_changing_in_the_last_cycle": "225 °C", "earlier_cycles_that_did_grow_where_the_last_doesn't,_if_ten_or_more": {"225 °C": 49, "250 °C": 12}, "at_275_°C_where_the_cycles_give_no_growth": {"left_on_each_nm2": {"Si*": 18, "CH2NC*": 8.8, "CH*": 0.081}, "most_limiting_step": "CH2NC* → CN* + CH2*, in the dose and purge of SiH3N(CH3)2. Its barrier on the bare face is 1.13 eV. Made ten times faster both ways, it raises the growth a few cycles later from 0.086 to 0.34, the most of 36 tried that pile up no residue. Over the last 20 of 200 more cycles the mean growth is 0.34 with that haste, and 0.086 without."}}, "optB88-vdW": {"°C": [100, 150, 200, 250, 300, 350, 400], "Mo in a cycle": [0, 0, 0.034, 0.0064, 0.23, 1.0, 2.2], "Si in a cycle": [0, 0.0095, 0.068, 0, 0.46, 2.0, 4.3], "Mo from the precursor alone": [0, 0, 0.06, 0, 0, 0, 0], "still_changing_in_the_last_cycle": "200 °C", "at_275_°C_where_the_cycles_give_no_growth": {"left_on_each_nm2": {"CH2NC*": 8.7, "SiN(CH3)2*": 3.7, "CN*": 0.07, "CH*": 0.061}, "most_limiting_step": "SiF2* → SiF2(g), in the dose and purge of MoF5. Its barrier on the bare face is 2.20 eV. Made ten times faster both ways, it raises the growth a few cycles later from 0.043 to 0.14, the most of 43 tried that pile up no residue. Over the last 20 of 200 more cycles the mean growth is 0.089 with that haste, and 0.043 without."}}, "RPBE": {"°C": [100, 150, 200, 250, 300, 350, 400], "Mo in a cycle": [0, 0, 0, 0, 0, 0.026, 0.15], "Si in a cycle": [0, 0, 0, 0, 0, 0.052, 0.29], "Mo from the precursor alone": [0, 0, 0, 0, 0, 0, 0], "at_400_°C_where_the_cycles_give_no_growth": {"left_on_each_nm2": {"Si*": 13}, "most_limiting_step": "MoF4* → MoF3* + F*, in the dose and purge of MoF5. Its barrier on the bare face is 0.20 eV. Made ten times faster both ways, it raises the growth a few cycles later from 0.14 to 1.3, the most of 35 tried that pile up no residue. Over the last 20 of 200 more cycles the mean growth is 1.3 with that haste, and 0.15 without."}}, "rev-vdW-DF2, if every adsorbate crowds every other": {"50 to 150 °C": "no growth of Mo5Si3", "175 °C": "no growth of Mo5Si3, with solid C favoured", "200 to 325 °C": "no growth of Mo5Si3", "350 °C": "self-limited growth, off the film's composition", "375 to 650 °C": "self-limited growth, off the film's composition; a dose converts or removes nearly all of the main solid within reach, so the amounts may depend on that assumed depth"}, "rev-vdW-DF2, if a metal atom can join or leave the film with one halogen, as at a kink": {"50 to 100 °C": "no growth of Mo5Si3", "125 to 175 °C": "no growth of Mo5Si3, with solid C favoured", "200 °C": "self-limited growth, with solid C favoured; a dose converts or removes nearly all of the main solid within reach, so the amounts may depend on that assumed depth", "225 °C": "self-limited growth, with solid C favoured", "250 °C": "self-limited growth, with solid C favoured; a dose converts or removes nearly all of the main solid within reach, so the amounts may depend on that assumed depth", "275 to 350 °C": "self-limited growth, off the film's composition, with solid C favoured; a dose converts or removes nearly all of the main solid within reach, so the amounts may depend on that assumed depth", "375 to 650 °C": "etching, with solid C favoured; a dose converts or removes nearly all of the main solid within reach, so the amounts may depend on that assumed depth"}}, "one_simulated_cycle": {"about": "Cycle 100 of rev-vdW-DF2's simulation at 350 °C, on each nm². Only the largest amounts are given.", "doses": [{"dose": "MoF5", "gases_given_off_less_taken_up": {"MoF5(g)": -95, "MoF4(g)": 90, "SiF4(g)": 19, "SiF2(g)": 8.6, "MoF6(g)": 1.6, "HCN(g)": 0.11, "C2H2(g)": 0.042}, "left_after_its_purge": {"F*": 10, "N*": 1.1, "CHC*": 0.9, "C2*": 0.52, "C*": 0.47, "CN*": 0.15}, "change_in_solids": {"Mo(s)": 8.4, "MoSi2(s)": -5.0}}, {"dose": "SiH3N(CH3)2", "gases_given_off_less_taken_up": {"H2(g)": 93, "SiH3N(CH3)2(g)": -39, "CH3NCH2(g)": 27, "HCN(g)": 11, "C2H2(g)": 5.5, "SiF2(g)": 1.7, "SiH2F2(g)": 1.5}, "left_after_its_purge": {"Si*": 18, "CN*": 1.4, "CHC*": 1.0, "CH*": 0.095, "C*": 0.066}, "change_in_solids": {"MoSi2(s)": 8.4, "Mo(s)": -8.4}}]}, "simulated_window_up_to_400_°C": {"rev-vdW-DF2": "none", "r²SCAN+rVV10": "none", "optB88-vdW": "none", "RPBE": "none", "agreement": "No functional has one.", "rev-vdW-DF2, if every adsorbate crowds every other": "none", "rev-vdW-DF2, if a metal atom can join or leave the film with one halogen, as at a kink": "none", "self-limited growth, without the window's other conditions": {"rev-vdW-DF2": "225 and 325 to 400 °C", "r²SCAN+rVV10": "300 to 400 °C", "optB88-vdW": "300 to 400 °C", "RPBE": "none"}}}